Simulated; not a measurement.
{"formula": "CsPrGeI6", "space_group": "P312", "property": "effective masses", "method": {"name": "r²SCAN+rVV10 without spin–orbit coupling or phonons, as the bare bands' conductivity masses, averaged over each edge's carriers at 300 K", "program": "Our DFT code and BoltzTraP2 26.3.1"}, "notes": ["A carrier's mass is the harmonic mean over directions.", "The distance to the next band is the least at one k-point, among the states within 0.1 eV of the edge.", "Spin–orbit coupling on its heavy atoms can change the masses markedly.", "Real 4f levels, which are left out, can lie within the gap, and then take the place of a band edge.", "Coordinates of k are in the reciprocal axes of the conventional cell.", "The remaining notes are on the crystal's structure and ground state.", "Pr is calculated as trivalent, with its 4f electrons held in the core, so their moment and levels are left out. Its PAW file is pslibrary's, regenerated with an added f projector that was set by agreement with VASP.", "The gap in r²SCAN+rVV10 is usually too narrow, but the 4f levels that are left out, above all Pr's and Tb's, can really lie inside a wide gap, and make the real one narrower still.", "With spin–orbit coupling a gap in r²SCAN+rVV10 is usually too narrow, so it needn't be nearer the real one than the gap without.", "The ground state's values with spin–orbit coupling are our DFT code's without it, plus the changes that VASP finds in r²SCAN, since our DFT code can't add it with our PAW files that hold 4f electrons in the core."], "caution": "Some of these results are doubtful; see the notes after them.", "structure": {"cell": {"a": 7.989, "c": 7.914}, "sites": [["Cs", "1a", 0, 0, 0], ["Pr", "1d", "1/3", "2/3", 0.5], ["Ge", "1f", "2/3", "1/3", 0.5], ["I", "6l", 0.3903, 0.0129, 0.272]], "relaxed_in": "r²SCAN+rVV10", "starting_structure": "a calculated one from the Alexandria database"}, "values": {"electron_mass_mₑ": 2.4, "electron_masses_by_direction_mₑ": {"in the ab plane": 1.8, "along c": 6.3}, "electron_density_of_states_mass_mₑ": 3.0, "effective_density_of_conduction_states_at_300_K_per_cm3": 1.3e+20, "conduction_bottom_at": "near k = (0.67, −0.33, 0.27)", "distance_to_the_next_conduction_band_eV": 0.21, "hole_mass_mₑ": 3.9, "hole_masses_by_direction_mₑ": {"in the ab plane": 3.5, "along c": 5.2}, "hole_density_of_states_mass_mₑ": 4.5, "effective_density_of_valence_states_at_300_K_per_cm3": 2.4e+20, "valence_top_at": "near k = (0.67, −0.33, 0.41)", "distance_to_the_next_valence_band_eV": 0.49}, "ground_state": {"method": "r²SCAN+rVV10", "program": "our DFT code", "energy_above_hull_meV_per_atom": 69, "magnetic_order_without_4f_moments": "none"}, "notes_on_the_results": {"notes": ["The remaining notes are on the crystal's structure and ground state.", "The ground state's band edges weren't searched for again with spin–orbit coupling, so its gap with that may be too wide."], "on_the_method": {"known_error": "We have no test on bands as narrow as its holes', whose masses depend strongly on the functional, and whose real carriers often hop as small polarons."}}, "run_times": {"this_property": ["Our DFT code, r²SCAN+rVV10 single point with band energies, 2 runs (9 atoms, 3×3×3 k-mesh): 10 s (bands at 1 k-point) and 17 s (bands at 24 k-points) on 4 vCPUs (AMD EPYC).", "Our DFT code, r²SCAN+rVV10 single point with band energies, 4 runs (9 atoms, 3×3×3 k-mesh): from 12 s (bands at 56 k-points) to 25 s (bands at 320 k-points) on 16 vCPUs (AMD EPYC), summing to 84 s.", "BoltzTraP2, band interpolation and Boltzmann transport (9 atoms, 4 bands, 194 irreducible k-points): 3 s on 4 vCPUs (AMD EPYC).", "Together these used 24 vCPU-minutes."]}}